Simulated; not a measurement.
{"formula": "PtS2", "space_group": "P6_3mc", "property": "refractive index and optical absorption", "method": {"name": "r²SCAN+rVV10 by independent particles, moved to HSE06's gap, without excitons, local fields, phonons or spin–orbit coupling", "program": "dft", "known_error": "In our tests on 54 crystals with direct gaps over 1.2 eV, it missed the refractive index measured below the gap by 3% on average, while Abbe numbers were about a quarter too high, and absorption near the edge was often only half the measured."}, "notes": ["Local fields would lower the index and the absorption most for light polarised perpendicular to its layers. In our tests on four layered semiconductors, that index less the one within the layers was 0.2 to 0.6 too high, so a large birefringence may be half the real one, and a small one many times too small or of the wrong sign. If p, d or f levels of Pt form a band edge, spin–orbit coupling mixes them, which can brighten a weak or forbidden transition, though not one that parity forbids, and can shrink the spread between polarisations.", "The onsets share the error of HSE06's gap. In our tests on nine compounds of Pd, Pt or Ir without moments, none an oxide, fluoride or chloride, HSE06 missed the measured gap by 0.3 eV on average, either way.", "Coordinates of k are in the reciprocal axes of the conventional cell."], "caution": "Some of these results are doubtful; see the notes after them.", "values": {"refractive_index_at_long_wavelengths": 3.47, "electronic_permittivity": 12.1, "refractive_index_at_589_nm": 4.45, "refractive_index_at_589_nm_by_polarisation": {"across c": 4.67, "along c": 4.02}, "birefringence_at_long_wavelengths": 0.567, "birefringence_at_589_nm": 0.648, "abbe_number": null, "onset_of_direct_absorption_at_1_per_μm_eV": 1.92, "onset_above_band_gap_eV": 0.35, "onset_of_direct_absorption_at_10_per_μm_eV": 2.29, "direct_absorption_at_589_nm_per_μm": 5.5, "efficiency_of_an_ideal_solar_cell_0.5_μm_thick_by_direct_absorption_percent": 19.0}, "structure": {"cell": {"a": 3.538, "c": 10.69}, "sites": [["Pt", "2b", "1/3", "2/3", 0], ["S", "2a", 0, 0, 0.1159], ["S", "2b", "1/3", "2/3", 0.3845]], "relaxed_in": "r²SCAN+rVV10", "starting_structure": "a calculated one from the Open Quantum Materials Database"}, "ground_state": {"method": "r²SCAN+rVV10", "program": "dft", "energy_above_hull_meV_per_atom": 0, "magnetic_order": "none"}, "notes_on_the_results": {"notes": ["Every transition is moved up by 0.64 eV, which makes the least direct gap 1.91 eV, as in HSE06. The band gap in HSE06 is 1.56 eV, and without phonons nothing is absorbed between the two.", "The transition across r²SCAN+rVV10's least direct gap, at a point near k = (0.24, 0, 0), is weak: its Kane energy 2|p|²/m is 0.79 eV, as a mean over polarisations (0.01 across c and 2.3 along c). The first transition at that point whose mean Kane energy is 1 eV or more lies 0.76 eV higher.", "Some polarisation reaches 1 per μm at 1.91 eV, and at 2.06 eV all of them do, a spread of 0.16 eV. By axis, it is first reached at 2.06 eV across c and 1.91 eV along c.", "Up to 9 eV, the mean ε₂, smoothed, has peaks of 22 at 3.0 eV and 8.9 at 8.0 eV.", "Light of 589 nm lies above the direct gap, so the index there is the real part of a complex one, which we haven't tested and which can change fast with the wavelength. The mean index rises by 0.8605 from 656 to 486 nm, for an Abbe number of 4.0, which doesn't count, since the crystal absorbs at or near those wavelengths.", "Sunlight (AM1.5G) offers 26.8 mA/cm² above the band gap of 1.56 eV, of which a film 500 nm thick on a mirror, with no reflection at its front, absorbs 16.4 by direct transitions. With only the radiative loss of a perfect absorber with that gap, a film's efficiency would be 19.0%. With so indirect a gap a real film also absorbs with a phonon's help, as silicon does, and could be far more efficient.", "Spin–orbit coupling, which is left out, widens the band gap by 0.07 eV, but hardly changes the least direct one.", "The remaining notes are on the crystal's structure and ground state.", "At its size, the gap in r²SCAN+rVV10 is typically 20 to 40% too narrow, by our tests, and can be under half the real one."]}, "run_times": {"this_property": ["HSE06 single point with band energies (6 atoms, 192 k-points, bands at 4 k-points): 21 s on 16 vCPUs (AMD EPYC).", "r²SCAN+rVV10 single point with independent-particle optics, 2 runs (6 atoms, 192 k-points): 11 s (1 k-point for the optics, 20 empty bands) and 1.9 min (34 empty bands) on 4 vCPUs (AMD EPYC).", "Together these used 14 vCPU-minutes."]}}